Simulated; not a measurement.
{"material": "amorphous SiO₂/largely crystalline HfO₂ with an oxide layer of 75% Al and 25% Gd", "family": "dipole layers between amorphous silica and largely crystalline hafnia", "design": {"dopant": "Al", "codopant": "Gd", "share": 25}, "added_cations_1e14_per_cm2": {"Al": 5.44, "Gd": 1.81}, "method": "Learned potentials made this structure. NEP89 quenched the two films, and PET-MAD relaxed them, and then, with every mass set to 25 u, melted the middle of the stack at 5000 K, held it at 3200 K for 4.5 ps, cooled it to 1400 K in 9 ps and then to 100 K, and relaxed it. r²SCAN in VASP at 420 eV (PAW, Γ point, dipole correction) then relaxed it for up to 12 steps, towards 0.12 eV/Å. Atoms tagged 0 stayed where the potentials put them, and those tagged 2 moved as one body. A threshold shift is the vacuum step of a blank, which is the same stack with a layer of HfO₂, less this stack's. The learned potential is poor for open 4f shells, so it melted Y in place of Gd, and only the DFT relaxation tells the two apart. There Gd is trivalent, with its 4f electrons held in the core, so their levels are left out of the gap. Our DFT code has no PAW file of Eu, Gd or Yb with 4f in the core, so VASP calculated these cells. The undoped ones are our DFT code's.", "check_against_measurements": "This method missed its check: for six elements, differences between mean shifts were 0.32 V off, where 0.25 was allowed and predicting no change gives 0.44. That supports a large change's direction, and not its size. The other quantities are unchecked. Measured with Al alone, in other stacks: +40 mV for each 10¹⁴/cm² (Suarez-Segovia et al., IEEE Electron Device Letters), and +0.12 V for 0.56 nm of its oxide (Zheng et al., IEEE Transactions on Electron Devices, 2022). Measured with Gd alone, in other stacks: about −0.35 V from a cap of unknown dose, though +0.11 V without the gate's silicon overlayer (Caraveo-Frescas et al., Applied Physics Letters, 2012).", "limits": "There is no silicon channel, gate metal or fixed charge, and the layer was put at the interface by hand. The potentials have no explicit long-range electrostatics. PET-MAD's energies favour large dipoles more than r²SCAN's do, so it probably exaggerates differences between layers. The slab's free faces can set its gap. The melt's height is fixed by an assumed volume for each oxide, which the added thickness mostly repeats.", "note": "This is one small glass. Its step scatters from glass to glass by 0.6 to 1.2 V, depending on the layer, so only the mean of many is a prediction. A state's shares are of its weight inside VASP's PAW spheres, and another division would give other shares.", "zero_of_the_shifts": "The blank only adds HfO₂ to HfO₂, which should shift nothing, yet its vacuum step lies 0.26 ± 0.05 V from that of the stack with no layer, for an unknown cause. So the zero of these shifts is unsure by about that much, and those from the blank were mostly more negative than the measured ones. This layer's mean shift is negative from the blank and positive from the stack with no layer, so the calculation doesn't show which way it moves a threshold.", "threshold_shift_of_all_cells_V": {"mean": -0.094, "standard_error": 0.076, "cells": 127, "mean_from_the_stack_with_no_layer": 0.171}, "r2SCAN": {"vacuum_step_hafnia_less_silica_eV": -3.017, "slab_gap_eV": 3.16, "highest_filled_state_shares": {"Si": 0.0, "O": 0.98, "Hf": 0.01, "Al": 0.0, "Gd": 0.0}, "lowest_empty_state_shares": {"Si": 0.0, "O": 0.15, "Hf": 0.85, "Al": 0.0, "Gd": 0.0}, "threshold_shift_V": 0.934, "largest_force_left_eV_per_angstrom": 0.237, "dopants": {"Al": {"effective_coordination_number": 3.98, "oxygen_bond_angstrom": 1.793, "share_of_its_oxygens_on_Si": 0.39, "share_of_its_oxygens_on_Hf": 0.7}, "Gd": {"effective_coordination_number": 4.6, "oxygen_bond_angstrom": 2.258, "share_of_its_oxygens_on_Si": 0.22, "share_of_its_oxygens_on_Hf": 0.78}}, "Si_O_Si_bridges": 40, "oxygens_on_one_Si": 16, "O_O_bonds": 0}, "structure_from_the_learned_potentials": {"cell_angstrom": [10.5, 10.5, 29.0], "elements": "Si Si Si O O Si O Si O O O O O Si O Si O Si O O O Si O O Si O O O O O Si Si Si O Si Si O Si O O O O Si O Si O O O O O Si Si O O O Si Si O O O Si O O Si O O O O O O O O Hf O O O Hf O O O O O O O O O O O Hf Hf O O O O Hf O Hf Hf Hf Hf Hf O O O O Hf O Hf O Hf Hf O O O O Hf O O Hf O Hf Hf Hf O O Hf Hf O Hf Hf O O O O Hf O O O O O O O O O Al O Al O O O O Al O O Al O Gd O Al O Gd O Al O", "tags": "10000010011110101010001000001111110011000001101000111111111011110110100012221221221222211111122111212121121212221121112221122111221221211122122111111111111111111111", "positions_angstrom": [[3.614, 6.314, 12.116], [4.351, 6.326, 8.943], [2.448, 8.462, 8.094], [2.838, 4.144, 6.254], [7.627, 9.33, 5.396], [5.653, 1.527, 7.843], [5.067, 0.91, 9.177], [7.677, 0.293, 6.091], [6.146, 0.677, 6.524], [8.997, 5.123, 11.978], [5.574, 7.438, 14.684], [3.973, 6.271, 10.526], [3.625, 7.838, 12.669], [7.079, 5.138, 6.196], [7.297, 9.725, 10.441], [1.261, 4.443, 6.504], [1.555, 3.544, 10.472], [0.442, 7.311, 6.445], [6.482, 9.144, 12.753], [1.574, 8.473, 6.711], [0.241, 3.421, 5.703], [9.214, 2.897, 6.019], [7.272, 5.63, 13.878], [8.537, 1.519, 5.36], [8.112, 7.9, 6.026], [5.745, 7.101, 8.785], [7.882, 7.853, 7.647], [10.353, 6.924, 7.896], [9.482, 4.019, 9.772], [9.478, 10.111, 12.09], [0.124, 7.49, 9.414], [8.918, 9.974, 10.587], [5.743, 5.851, 14.299], [0.466, 6.084, 10.178], [7.291, 6.694, 8.636], [4.309, 4.074, 6.933], [4.609, 9.718, 10.917], [6.206, 8.947, 14.335], [3.362, 9.729, 8.442], [4.557, 2.524, 7.245], [8.149, 4.062, 5.635], [8.451, 0.153, 7.508], [8.473, 1.536, 8.377], [9.563, 8.588, 9.945], [3.814, 0.061, 9.773], [7.405, 5.312, 7.788], [1.488, 8.366, 9.386], [3.285, 7.091, 8.008], [7.002, 2.208, 8.447], [9.685, 7.836, 5.592], [6.119, 10.096, 11.492], [8.304, 4.772, 10.596], [7.995, 6.284, 10.006], [4.226, 3.175, 10.732], [8.845, 3.48, 13.962], [8.734, 5.013, 13.549], [2.756, 2.596, 11.045], [9.098, 0.922, 9.765], [4.735, 9.636, 17.975], [4.376, 4.826, 8.367], [1.597, 4.563, 16.048], [4.723, 5.517, 13.068], [1.209, 8.007, 14.121], [0.531, 4.508, 9.668], [0.984, 4.418, 8.124], [2.694, 1.083, 10.333], [6.142, 1.191, 11.789], [9.368, 2.627, 7.617], [7.52, 9.19, 15.209], [7.318, 6.586, 5.462], [1.026, 5.926, 5.866], [5.529, 4.662, 6.007], [0.965, 9.786, 19.51], [3.814, 6.396, 21.818], [6.302, 1.15, 23.577], [3.814, 9.896, 21.819], [9.062, 1.348, 18.249], [6.344, 6.396, 21.62], [1.097, 6.392, 21.641], [5.303, 4.558, 19.936], [6.301, 4.647, 23.574], [3.502, 1.142, 23.637], [0.069, 1.217, 20.032], [8.741, 8.144, 23.64], [1.056, 4.643, 23.597], [6.301, 8.152, 23.57], [9.071, 2.889, 21.825], [7.917, 2.901, 19.087], [6.13, 9.783, 19.472], [3.233, 8.902, 14.231], [5.013, 8.121, 20.06], [0.03, 4.156, 16.119], [7.421, 0.148, 18.285], [6.343, 9.903, 21.616], [2.353, 6.393, 23.22], [2.944, 8.215, 16.214], [1.053, 6.395, 19.449], [9.256, 4.582, 17.889], [10.189, 1.141, 22.12], [2.306, 1.807, 14.455], [7.594, 9.894, 23.205], [2.118, 8.012, 18.63], [1.098, 9.894, 21.639], [2.056, 10.395, 13.769], [10.438, 2.893, 18.134], [2.353, 2.892, 23.22], [10.254, 6.44, 17.737], [10.186, 4.641, 22.123], [0.004, 8.023, 20.084], [7.594, 6.394, 23.207], [2.353, 9.893, 23.221], [9.07, 9.892, 21.823], [2.616, 3.442, 15.651], [3.272, 0.946, 16.075], [6.346, 2.892, 21.617], [1.232, 3.001, 19.596], [10.344, 4.698, 19.878], [7.313, 8.109, 18.932], [7.594, 2.89, 23.206], [3.501, 8.143, 23.636], [4.932, 4.646, 22.101], [3.796, 4.591, 18.385], [6.204, 6.536, 19.439], [1.098, 2.887, 21.638], [3.817, 2.894, 21.821], [1.061, 7.452, 16.213], [3.922, 1.109, 17.828], [2.465, 4.85, 19.876], [4.931, 8.147, 22.099], [4.934, 1.146, 22.1], [10.015, 10.017, 18.248], [1.057, 8.145, 23.597], [8.74, 4.64, 23.638], [2.507, 0.322, 18.924], [10.187, 8.143, 22.122], [7.289, 5.425, 18.069], [5.41, 3.192, 17.825], [5.338, 1.269, 19.817], [1.058, 1.145, 23.597], [8.744, 1.14, 23.639], [0.36, 1.732, 14.614], [9.071, 6.393, 21.828], [3.5, 4.645, 23.635], [9.039, 1.249, 16.314], [3.739, 8.143, 17.828], [10.234, 8.809, 15.954], [0.99, 6.34, 13.512], [2.63, 2.457, 12.645], [9.871, 6.043, 14.084], [5.504, 4.954, 15.649], [2.08, 5.348, 17.441], [6.235, 2.896, 19.624], [2.125, 5.748, 12.374], [4.916, 9.869, 14.642], [9.498, 2.722, 15.37], [8.149, 3.68, 16.463], [10.336, 10.042, 14.024], [4.587, 6.54, 18.123], [6.544, 4.228, 16.829], [6.993, 3.883, 10.752], [8.422, 8.935, 17.11], [2.883, 2.783, 18.478], [5.835, 2.661, 10.959], [1.727, 5.842, 15.076]]}, "structure_after_r2SCAN": {"cell_angstrom": [10.5, 10.5, 29.0], "elements": "Si Si Si O O Si O Si O O O O O Si O Si O Si O O O Si O O Si O O O O O Si Si Si O Si Si O Si O O O O Si O Si O O O O O Si Si O O O Si Si O O O Si O O Si O O O O O O O O Hf O O O Hf O O O O O O O O O O O Hf Hf O O O O Hf O Hf Hf Hf Hf Hf O O O O Hf O Hf O Hf Hf O O O O Hf O O Hf O Hf Hf Hf O O Hf Hf O Hf Hf O O O O Hf O O O O O O O O O Al O Al O O O O Al O O Al O Gd O Al O Gd O Al O", "tags": "10000010011110101010001000001111110011000001101000111111111011110110100012221221221222211111122111212121121212221121112221122111221221211122122111111111111111111111", "positions_angstrom": [[3.462, 6.422, 12.084], [4.351, 6.326, 8.943], [2.448, 8.462, 8.094], [2.838, 4.144, 6.254], [7.627, 9.33, 5.396], [5.653, 1.527, 7.843], [5.043, 0.962, 9.2], [7.677, 0.293, 6.091], [6.146, 0.677, 6.524], [8.873, 5.163, 12.014], [5.313, 7.533, 14.728], [3.898, 6.334, 10.517], [3.42, 7.948, 12.669], [7.079, 5.138, 6.196], [7.252, 9.638, 10.454], [1.261, 4.443, 6.504], [1.541, 3.547, 10.485], [0.442, 7.311, 6.445], [6.367, 9.17, 12.811], [1.574, 8.473, 6.711], [0.241, 3.421, 5.703], [9.214, 2.897, 6.019], [7.082, 5.819, 13.898], [8.537, 1.519, 5.36], [8.112, 7.9, 6.026], [5.745, 7.101, 8.785], [7.882, 7.853, 7.647], [10.353, 6.924, 7.896], [9.473, 4.004, 9.824], [9.359, 10.09, 12.111], [0.118, 7.487, 9.411], [8.863, 9.944, 10.583], [5.532, 5.961, 14.301], [0.43, 6.078, 10.176], [7.291, 6.694, 8.636], [4.309, 4.074, 6.933], [4.584, 9.711, 10.896], [5.988, 9.021, 14.374], [3.362, 9.729, 8.442], [4.557, 2.524, 7.245], [8.149, 4.062, 5.635], [8.451, 0.153, 7.508], [8.473, 1.536, 8.377], [9.56, 8.584, 9.956], [3.796, 0.073, 9.771], [7.405, 5.312, 7.788], [1.487, 8.359, 9.388], [3.285, 7.091, 8.008], [7.002, 2.208, 8.447], [9.685, 7.836, 5.592], [6.083, 10.074, 11.493], [8.265, 4.766, 10.598], [7.99, 6.281, 10.005], [4.193, 3.156, 10.867], [8.551, 3.615, 14.025], [8.517, 5.141, 13.568], [2.707, 2.587, 11.1], [9.048, 0.899, 9.781], [4.353, 9.677, 18.031], [4.376, 4.826, 8.367], [1.265, 4.574, 16.074], [4.557, 5.636, 13.048], [1.028, 8.012, 14.172], [0.517, 4.504, 9.666], [0.984, 4.418, 8.124], [2.679, 1.082, 10.365], [6.154, 1.171, 11.764], [9.368, 2.627, 7.617], [7.278, 9.231, 15.303], [7.318, 6.586, 5.462], [1.026, 5.926, 5.866], [5.529, 4.662, 6.007], [0.557, 9.835, 19.527], [3.4, 6.448, 21.831], [5.887, 1.202, 23.59], [3.4, 9.948, 21.833], [8.651, 1.377, 18.204], [5.93, 6.449, 21.634], [0.682, 6.444, 21.655], [4.868, 4.592, 19.969], [5.886, 4.7, 23.588], [3.088, 1.194, 23.651], [-0.331, 1.258, 20.067], [8.327, 8.196, 23.654], [0.642, 4.695, 23.611], [5.887, 8.205, 23.584], [8.657, 2.941, 21.839], [7.5, 2.896, 19.109], [5.757, 9.806, 19.481], [3.024, 8.948, 14.272], [4.59, 8.167, 20.087], [-0.308, 4.211, 16.167], [7.07, 0.116, 18.296], [5.929, 9.955, 21.63], [1.939, 6.446, 23.234], [2.674, 8.221, 16.243], [0.622, 6.455, 19.449], [8.864, 4.63, 17.929], [9.774, 1.193, 22.134], [2.047, 1.85, 14.507], [7.18, 9.946, 23.218], [1.716, 8.036, 18.651], [0.684, 9.946, 21.653], [1.802, 10.437, 13.911], [10.03, 2.941, 18.174], [1.939, 2.944, 23.234], [9.816, 6.49, 17.777], [9.772, 4.693, 22.136], [-0.41, 8.079, 20.102], [7.18, 6.446, 23.221], [1.939, 9.946, 23.235], [8.656, 9.944, 21.837], [2.325, 3.442, 15.826], [2.974, 0.972, 16.129], [5.932, 2.944, 21.631], [0.807, 3.048, 19.623], [9.925, 4.752, 19.917], [6.908, 8.115, 19.052], [7.18, 2.943, 23.22], [3.087, 8.196, 23.65], [4.518, 4.698, 22.115], [3.368, 4.616, 18.384], [5.77, 6.563, 19.473], [0.684, 2.94, 21.652], [3.402, 2.947, 21.835], [0.814, 7.435, 16.177], [3.544, 1.149, 17.888], [2.025, 4.911, 19.867], [4.517, 8.199, 22.112], [4.519, 1.198, 22.114], [9.644, 10.094, 18.249], [0.643, 8.197, 23.611], [8.326, 4.693, 23.652], [2.086, 0.32, 18.89], [9.773, 8.196, 22.136], [6.895, 5.459, 18.141], [5.012, 3.266, 17.849], [4.946, 1.308, 19.836], [0.643, 1.197, 23.611], [8.329, 1.192, 23.653], [0.104, 1.847, 14.649], [8.657, 6.445, 21.842], [3.086, 4.697, 23.649], [8.713, 1.33, 16.29], [3.36, 8.182, 17.894], [10.018, 8.818, 16.037], [0.802, 6.368, 13.485], [2.464, 2.431, 12.699], [9.673, 6.156, 14.112], [5.258, 5.04, 15.621], [1.676, 5.45, 17.449], [5.82, 2.945, 19.633], [1.977, 5.842, 12.359], [4.69, 9.956, 14.63], [9.202, 2.8, 15.389], [7.79, 3.732, 16.516], [10.057, 10.112, 14.107], [4.182, 6.563, 18.167], [6.176, 4.279, 16.859], [6.953, 3.866, 10.718], [8.169, 8.772, 17.201], [2.508, 2.804, 18.6], [5.811, 2.623, 10.917], [1.483, 5.786, 15.045]]}, "run_times": ["melt and quench of 2 cells with the learned potential PET-MAD, 64 runs (164 atoms): 2,095 to 5,584 s each on 4 vCPUs (AMD EPYC, Intel Xeon).", "r²SCAN relaxation in VASP, 128 runs (164 atoms): 663 to 18,390 s each on 16 vCPUs (AMD EPYC, Intel Xeon).", "HSE06 single point in VASP, 4 runs (164 atoms): 1,049 to 1,639 s each on 16 vCPUs (AMD EPYC, Intel Xeon)."]}